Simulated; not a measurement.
{"formula": "KTcH2F8", "space_group": "P-1", "property": "relaxed structure and formation energy", "method": {"name": "r²SCAN+rVV10", "program": "dft", "known_error": "On layered crystals in our tests, it missed measured formation enthalpies by 0.08 eV per atom and volumes by 1.9% on average; but in 131 F-rich crystals, r²SCAN+rVV10, mostly without a U, made every volume smaller than the measured one, by 6% on average. Its competing phases and elements may have used any of our builds. Put on one zero, their energies agreed within 0.13 meV per atom in nine of ten, but about one magnetic run in fifty ended in another state."}, "notes": ["The hull is built from a list of measured and predicted phases of these elements, in the same method. Most of those were relaxed by a learned potential and then loosely by DFT, which in a few left the potential's cell as it was.", "In our tests the cohesive energies of 22 transition metals missed by 0.4 eV per atom on average, and a compound carries its elements' errors in proportion.", "The density takes Tc's mass number as 98.", "A label such as F1 counts that element's sites, in the structure's order.", "The formation energy is relative to bcc K, hcp Tc, H₂ molecules and F₂ molecules.", "Our list of phases has no other structure of this formula, so none was compared.", "Technetium has no stable isotope, so this crystal is radioactive.", "Without a U, the gap in r²SCAN+rVV10 of a compound with moments on an open d shell can be several times too narrow.", "r²SCAN+rVV10 can choose the wrong magnetic order, or give one to a crystal that really has none."], "caution": "Some of these results are doubtful; see the notes after them.", "values": {"formation_energy_eV_per_atom": -2.281, "energy_above_hull_meV_per_atom": 29, "cohesive_energy_eV_per_atom": 3.89, "band_gap_eV": 0.71, "gap_is_direct": false, "least_direct_gap_eV": 0.74, "density_g_per_cm3": 3.02, "volume_Å3_per_atom": 13.33, "magnetic_order": "ferromagnetic", "kind_of_order_is_decided_in_this_method": false, "net_moment_μB_per_formula_unit": 2.0, "dimensions_of_bonding": 2, "is_polar": false, "nearest_neighbours_Å": {"H–F": 0.96, "Tc–F": 1.84, "K–F": 2.67}, "neighbours": {"K": "10 F (8 at 2.67 to 2.89 and 2 at 3.34 Å)", "Tc": "6 F (2 at 1.84, 2 at 1.86 and 2 at 1.94 Å) [TcF₆ octahedron, angles 87 to 93°]", "H": "1 F at 0.96 Å, facing 1 F at 1.55 Å (F–H···F 161°)", "F1": "1 Tc at 1.86 Å and 1 K at 2.67 Å", "F2": "1 Tc at 1.84 Å", "F3": "1 H at 1.55 Å (bonded to another atom), 1 Tc at 1.94 Å and 1 K at 2.79 Å", "F4": "1 H at 0.96 Å and 3 K (1 at 2.72, 1 at 2.89 and 1 at 3.34 Å, the nearest two 115° apart)"}, "shortest_distances_of_other_pairs_Å": {"K–Tc": 3.77}, "lowest_mixture_of_other_formulas": [{"formula": "KTcF6", "space_group": "R-3", "share_of_atoms": 0.667, "formation_energy_eV_per_atom": -2.625, "structure_is_from": "our own calculations"}, {"formula": "HF", "space_group": "Cmc2_1", "share_of_atoms": 0.333, "formation_energy_eV_per_atom": -1.678, "structure_is_from": "our own calculations"}], "energy_above_that_mixture_meV_per_atom": 29}, "structure": {"cell": {"a": 4.732, "b": 4.843, "c": 7.547, "alpha": 91.95, "beta": 97.65, "gamma": 110.52}, "sites": [["K", "1a", 0, 0, 0], ["Tc", "1b", 0, 0, 0.5], ["H", "2i", 0.3272, 0.5481, 0.8094], ["F", "2i", 0.2175, 0.2335, 0.3379], ["F", "2i", 0.2355, 0.768, 0.5001], ["F", "2i", 0.2671, 0.2453, 0.7073], ["F", "2i", 0.3488, 0.694, 0.9042]], "relaxed_in": "r²SCAN+rVV10", "before_relaxation": {"source": "a calculated one from the Alexandria database", "space_group": "P-1", "cell": {"a": 4.926, "b": 4.982, "c": 7.738, "alpha": 93.45, "beta": 97.46, "gamma": 109.67}, "sites": [["K", "1a", 0, 0, 0], ["Tc", "1b", 0, 0, 0.5], ["H", "2i", 0.3144, 0.5379, 0.813], ["F", "2i", 0.2118, 0.2237, 0.3406], ["F", "2i", 0.236, 0.7751, 0.5038], ["F", "2i", 0.2534, 0.2491, 0.7076], ["F", "2i", 0.3429, 0.6892, 0.9069]]}}, "notes_on_the_results": {"notes": ["DFT reaches this structure both by itself and after a learned potential has taken the relaxation's first steps. No distortion of lower symmetry was looked for, except any that an order of spins or orbitals brings, so the crystal may be unstable against one.", "Another state ties with parallel spins, which are shown by convention.", "The strongest bonds, judged by their lengths, form layers, and the shortest contact between those is H–F at 1.55 Å. Between atoms other than H it is F–F at 2.47 Å.", "The magnetic order is undecided, since the lowest states are too close to rank with confidence.", "The band gap is indirect, from a point near k = (0.11, −0.23, 0.1) to the zone-boundary point k = (0.5, 0, 0). Both edges of the gap belong to the majority spin. The least direct gap within one spin lies at the zone-boundary point k = (0.5, 0, −0.5). Here k is in the reciprocal axes of the conventional cell."]}, "run_times": {"relaxation_and_ground_state": ["The learned potential PET-MAD, first guess at the structure, which DFT may not use (12 atoms): 12 s on 4 vCPUs (AMD EPYC).", "r²SCAN+rVV10 single point, 18 runs: from 5 s (12 atoms, 120 k-points, light settings) to 22 s (12 atoms, 320 k-points, spin-polarised) on 16 vCPUs, summing to 3.5 min.", "r²SCAN+rVV10 relaxation, 5 runs (spin-polarised): from 8 s (12 atoms, 60 k-points, 6 steps) to 44 s (12 atoms, 120 k-points, 13 steps) on 16 vCPUs, summing to 2.1 min.", "r²SCAN+rVV10 single point with band energies, 2 runs (12 atoms, 252 k-points, spin-polarised): 23 s (bands at 67 k-points) and 41 s (bands at 416 k-points) on 16 vCPUs (Intel Xeon).", "Together these used 1.8 vCPU-hours."]}}